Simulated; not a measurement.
{"series": "Co(cyclo[CCHCHCHCH])* → Co* + cyclo[CCHCHCHCH]*, on the clean faces of conductors", "what_changes": "the face", "about": "These values are gathered from the members' own records, and the series may have further members that aren't given here. A pair of members is compared in the methods that have both. The methods disagree on it if two put it in opposite orders, each by more than any stated margin, and it's otherwise too close to tell if one is within that margin. Signs are counted likewise. A percentage is null where the mean size is within the margin. Agreement between methods doesn't show that they're right.", "quantities": [{"quantity": "the reaction's energy, in eV", "methods_and_checks": ["Plane-wave PAW DFT. rev-vdW-DF2 made the structures and vibrations, from starts that learned potentials proposed, and r²SCAN+rVV10, optB88-vdW and RPBE are single points on those structures. optB88-vdW is close kin to rev-vdW-DF2, so their agreement shows little, and RPBE has no dispersion, so it binds large fragments too weakly. A star marks what is adsorbed. Each fragment is alone in its cell on a clean face, where a film that grows is crowded and rough. Energies are electronic, with no zero-point energy unless they say so. Against 9 binding energies of H, O and small molecules on Ru, Rh and Ir, derived from measurements, the mean absolute error was 0.33 eV (29% of the mean size) in rev-vdW-DF2, 0.49 (43%) in r²SCAN+rVV10, 0.33 (29%) in optB88-vdW and 0.29 (25%) in RPBE. In rev-vdW-DF2, all of them were too strong. RPBE's error is mostly that of NH₃ and two alkanes, which it binds too weakly or not at all. In rev-vdW-DF2, 7 differences between them of over 0.2 eV (0.61 on average) were 25% off, and 100% had the right sign. So rev-vdW-DF2 missed our pass mark (0.2 eV and 25%, with differences under 50% off and 85% right in sign). Trends between faces are barely tested. No measured case had a halogen, a precursor or a large ligand, or was on Mo or a compound. In all 26 whole reactions that were checked against tabulated enthalpies (of metal halides, carbonyls and RuO₄), all four methods put the way from the gaseous precursor to the film too far uphill, by a mean 1.6 to 1.9 eV a molecule (47% to 57% of the mean size). Their spread doesn't show this error, and how it's shared among the steps is unknown."], "members": [{"member": "Co(0001)", "note": "Co(cyclo[CCHCHCHCH])* has a ring that lies on the slab, and holds its Co by only one carbon, so it's well on the way to splitting.", "rev-vdW-DF2": 0.63, "r²SCAN+rVV10": 0.64, "optB88-vdW": 0.62, "RPBE": 0.57}, {"member": "CoAl(110)", "note": "Co(cyclo[CCHCHCHCH])* has a moment, but r²SCAN+rVV10 would make the whole slab a magnet. So that method ran without spin, and its energy includes rev-vdW-DF2's change with spin, of -0.00 eV. Co* has a moment, but r²SCAN+rVV10 would make the whole slab a magnet. So that method ran without spin, and its energy includes rev-vdW-DF2's change with spin, of -0.68 eV. Co* has a moment in RPBE that differs from rev-vdW-DF2's by over 2 μB, so that energy may include the slab's own magnetism. Co* had the program's warning on its electronic state: unconfirmed state.", "rev-vdW-DF2": 0.59, "optB88-vdW": 0.52, "RPBE": 0.69}, {"member": "CoSi(100)", "note": "Co* has a moment, but r²SCAN+rVV10 would make the whole slab a magnet. So that method ran without spin, and its energy includes rev-vdW-DF2's change with spin, of -0.08 eV.", "rev-vdW-DF2": 1.32, "r²SCAN+rVV10": 1.53, "optB88-vdW": 1.29, "RPBE": 1.28}, {"member": "CoSi₂(110)", "rev-vdW-DF2": -0.26, "r²SCAN+rVV10": -0.32, "optB88-vdW": -0.19, "RPBE": -0.26}, {"member": "CoSi₂(111)", "rev-vdW-DF2": 0.5, "r²SCAN+rVV10": 0.36, "optB88-vdW": 0.42, "RPBE": 0.5}]}, {"quantity": "the barrier, as the rise from the reactants to the highest of them, the top and the products, in eV", "methods_and_checks": ["Plane-wave PAW DFT. rev-vdW-DF2 made the structures and vibrations, from starts that learned potentials proposed, and r²SCAN+rVV10, optB88-vdW and RPBE are single points on those structures. optB88-vdW is close kin to rev-vdW-DF2, so their agreement shows little, and RPBE has no dispersion, so it binds large fragments too weakly. A star marks what is adsorbed. Each fragment is alone in its cell on a clean face, where a film that grows is crowded and rough. Energies are electronic, with no zero-point energy unless they say so. Against 15 barriers of small molecules on Ru, Rh, Ir and NiAl, derived from measurements (three are those of functionals that match molecular beams, one of them RPBE), the mean absolute error was 0.41 eV (46% of the mean size) in rev-vdW-DF2, 0.50 (55%) in r²SCAN+rVV10, 0.35 (39%) in optB88-vdW and 0.16 (18%) in RPBE. On average rev-vdW-DF2 put the 7 from the gas 0.56 eV (77%) too low, the 5 splittings on the surface 0.29 eV (31%) too low and the 3 recombinations 0.28 eV (22%) too high. In rev-vdW-DF2, 29 differences between them of over 0.2 eV (0.87 on average) were 58% off, and 86% had the right sign. So rev-vdW-DF2 missed our pass mark (0.2 eV and 25%, with differences under 50% off and 85% right in sign). RPBE met it. Trends between faces are barely tested. No measured case had a halogen, a precursor or a large ligand, or was on Mo or a silicide. In all 26 whole reactions that were checked against tabulated enthalpies (of metal halides, carbonyls and RuO₄), all four methods put the way from the gaseous precursor to the film too far uphill, by a mean 1.6 to 1.9 eV a molecule (47% to 57% of the mean size). Their spread doesn't show this error, and how it's shared among the steps is unknown."], "members": [{"member": "Co(0001)", "note": "Co(cyclo[CCHCHCHCH])* has a ring that lies on the slab, and holds its Co by only one carbon, so it's well on the way to splitting. On a rigid slab the saddle has no imaginary mode, so its lowest one is left out of the rates. The top changes the cell's moment by +0.0 μB in rev-vdW-DF2, but by +2.3 in r²SCAN+rVV10, so their magnetic states may differ.", "rev-vdW-DF2": 0.76, "r²SCAN+rVV10": 0.69, "optB88-vdW": 0.75, "RPBE": 0.74}, {"member": "CoAl(110)", "note": "Co(cyclo[CCHCHCHCH])* has a moment, but r²SCAN+rVV10 would make the whole slab a magnet. So that method ran without spin, and its energy includes rev-vdW-DF2's change with spin, of -0.00 eV. Co* has a moment, but r²SCAN+rVV10 would make the whole slab a magnet. So that method ran without spin, and its energy includes rev-vdW-DF2's change with spin, of -0.68 eV. Co* has a moment in RPBE that differs from rev-vdW-DF2's by over 2 μB, so that energy may include the slab's own magnetism. Co* had the program's warning on its electronic state: unconfirmed state. On a rigid slab the saddle has no imaginary mode, so its lowest one is left out of the rates. The top has a moment, but r²SCAN+rVV10 would make the whole slab a magnet. So that method ran without spin, and its energy includes rev-vdW-DF2's change with spin, of -0.79 eV. ", "rev-vdW-DF2": 0.78, "optB88-vdW": 0.71, "RPBE": 0.83}, {"member": "CoSi(100)", "note": "In DFT a rough band between a minimum of the reactants and one of the products showed no saddle above both, so the top is the highest minimum on it. Co* has a moment, but r²SCAN+rVV10 would make the whole slab a magnet. So that method ran without spin, and its energy includes rev-vdW-DF2's change with spin, of -0.08 eV. The top has a moment, but r²SCAN+rVV10 would make the whole slab a magnet. So that method ran without spin, and its energy includes rev-vdW-DF2's change with spin, of -0.10 eV.", "rev-vdW-DF2": 2.02, "r²SCAN+rVV10": 2.31, "optB88-vdW": 1.92, "RPBE": 1.76}, {"member": "CoSi₂(110)", "note": "On a rigid slab the saddle has no imaginary mode, so its lowest one is left out of the rates.", "rev-vdW-DF2": 0.58, "r²SCAN+rVV10": 0.65, "optB88-vdW": 0.57, "RPBE": 0.42}, {"member": "CoSi₂(111)", "note": "In DFT a rough band between a minimum of the reactants and one of the products showed no saddle above both, so the top is the highest minimum on it.", "rev-vdW-DF2": 1.01, "r²SCAN+rVV10": 1.0, "optB88-vdW": 0.89, "RPBE": 0.97}]}]}